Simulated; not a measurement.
{"material": "amorphous SiO₂/largely crystalline HfO₂ with an oxide layer of 50% Bi and 50% Ca", "family": "dipole layers between amorphous silica and largely crystalline hafnia", "design": {"dopant": "Ca", "codopant": "Bi", "share": 50}, "added_cations_1e14_per_cm2": {"Bi": 3.63, "Ca": 3.63}, "method": "Learned potentials made this structure. NEP89 quenched the two films, and PET-MAD relaxed them, and then, with every mass set to 25 u, melted the middle of the stack at 5000 K, held it at 3200 K for 4.5 ps, cooled it to 1400 K in 9 ps and then to 100 K, and relaxed it. r²SCAN at 500 eV (PAW, Γ point, dipole correction) then relaxed it for up to 12 steps, towards 0.12 eV/Å. Atoms tagged 0 stayed where the potentials put them, and those tagged 2 moved as one body. The undoped stacks' and crystalline oxides' values were calculated beforehand in the DFT code, with the same PAW files. A threshold shift is the vacuum step of a blank, which is the same stack with a layer of HfO₂, less this stack's.", "check_against_measurements": "This method missed its check: for six elements, differences between mean shifts were 0.32 V off, where 0.25 was allowed and predicting no change gives 0.44. That supports a large change's direction, and not its size. The other quantities are unchecked. No measured shift was compared for Bi. No measured shift was compared for Ca.", "limits": "There is no silicon channel, gate metal or fixed charge, and the layer was put at the interface by hand. The potentials have no explicit long-range electrostatics. PET-MAD's energies favour large dipoles more than r²SCAN's do, so it probably exaggerates differences between layers. The slab's free faces can set its gap. The melt's height is fixed by an assumed volume for each oxide, which the added thickness mostly repeats.", "note": "This is one small glass. Its step scatters from glass to glass by 0.6 to 1.2 V, depending on the layer, so only the mean of many is a prediction. A state's shares are as the DFT code divides it among the atoms, and another division would give other shares.", "zero_of_the_shifts": "The blank only adds HfO₂ to HfO₂, which should shift nothing, yet its vacuum step lies 0.26 ± 0.05 V from that of the stack with no layer, for an unknown cause. So the zero of these shifts is unsure by about that much, and those from the blank were mostly more negative than the measured ones.", "threshold_shift_of_all_cells_V": {"mean": -0.897, "standard_error": 0.081, "cells": 127, "mean_from_the_stack_with_no_layer": -0.626}, "r2SCAN": {"vacuum_step_hafnia_less_silica_eV": -1.837, "slab_gap_eV": 3.851, "highest_filled_state_shares": {"O": 0.76, "Si": 0.02, "Hf": 0.02, "Ca": 0.0, "Bi": 0.19}, "lowest_empty_state_shares": {"O": 0.39, "Si": 0.0, "Hf": 0.61, "Ca": 0.0, "Bi": 0.0}, "threshold_shift_V": 0.244, "largest_force_left_eV_per_angstrom": 0.108, "dopants": {"Bi": {"effective_coordination_number": 4.04, "oxygen_bond_angstrom": 2.212, "share_of_its_oxygens_on_Si": 0.36, "share_of_its_oxygens_on_Hf": 0.57}, "Ca": {"effective_coordination_number": 5.44, "oxygen_bond_angstrom": 2.375, "share_of_its_oxygens_on_Si": 0.26, "share_of_its_oxygens_on_Hf": 0.78}}, "Si_O_Si_bridges": 44, "oxygens_on_one_Si": 8, "O_O_bonds": 0}, "structure_from_the_learned_potentials": {"cell_angstrom": [10.5, 10.5, 29.0], "elements": "O O O Si O Si O Si O O O Si Si O Si O Si O O Si O O O Si Si O O O Si Si O Si O Si O Si O Si O Si O O Si O Si O O O O Si O O O O O O O O O O Si O Si O Si O O O O O Si O O O O O Hf O Hf Hf Hf Hf O O O O Hf O O Hf O O Hf O O Hf O O Hf O O O Hf O O O O Hf O Hf Hf O O O Hf O Hf O Hf O Hf O O Hf O O O O O O O O O O Hf Hf O Hf O Hf O O Hf O O O Ca O O Ca O Bi Bi Ca O O O O Bi O Ca Bi", "tags": "000101100101110000010110110111000110101010011011010010101100001101010001111121112211212122222212221121112121221222111212111222212112112122122112111111111111111111", "positions_angstrom": [[5.747, 2.725, 7.619], [1.735, 3.892, 5.651], [0.318, 4.396, 7.797], [6.336, 2.898, 9.102], [6.294, 5.914, 7.479], [3.61, 3.734, 10.623], [2.423, 4.028, 9.549], [0.259, 4.372, 6.17], [9.318, 0.576, 5.389], [8.506, 5.023, 11.872], [5.131, 6.697, 5.383], [9.405, 9.092, 10.927], [1.02, 4.823, 9.231], [1.382, 0.901, 11.807], [8.843, 1.992, 6.049], [10.344, 5.91, 5.766], [7.461, 5.685, 8.581], [9.013, 8.357, 6.029], [1.593, 8.544, 7.753], [6.681, 10.407, 10.469], [6.5, 4.325, 5.428], [5.621, 9.28, 9.816], [9.66, 10.256, 12.077], [5.953, 2.95, 6.03], [1.502, 8.038, 9.288], [8.107, 9.612, 10.113], [3.918, 0.04, 8.616], [0.058, 4.401, 10.462], [9.946, 4.232, 11.959], [4.252, 8.983, 8.998], [9.634, 3.344, 5.559], [9.035, 6.769, 6.231], [1.346, 0.962, 8.421], [2.596, 1.57, 12.632], [2.272, 6.309, 15.732], [6.416, 5.857, 5.85], [0.283, 8.799, 10.08], [2.049, 9.017, 6.27], [6.719, 1.42, 9.682], [10.226, 0.905, 8.452], [7.339, 6.464, 9.98], [4.352, 7.884, 7.722], [3.193, 3.701, 6.379], [1.263, 6.431, 9.289], [7.952, 6.525, 11.485], [0.735, 9.336, 5.413], [2.984, 8.412, 9.891], [3.614, 4.939, 11.695], [9.304, 1.963, 7.618], [10.305, 1.171, 11.548], [8.743, 6.346, 7.803], [9.842, 10.011, 7.725], [0.252, 4.903, 13.182], [4.4, 3.028, 5.466], [7.344, 10.463, 15.651], [3.531, 5.275, 6.86], [5.11, 3.579, 9.969], [3.48, 2.348, 11.518], [7.236, 1.981, 5.714], [2.794, 10.474, 6.378], [9.833, 9.723, 6.125], [7.792, 6.409, 5.275], [3.361, 10.474, 15.096], [9.787, 2.58, 12.212], [3.943, 6.858, 6.486], [9.897, 1.215, 9.99], [7.516, 4.09, 8.898], [9.093, 7.666, 11.656], [2.828, 7.73, 5.672], [3.059, 2.506, 7.501], [2.815, 0.906, 7.73], [6.479, 0.171, 12.021], [2.459, 0.442, 19.098], [5.378, 5.727, 19.532], [5.767, 5.12, 16.729], [2.163, 8.17, 20.077], [0.422, 5.586, 23.294], [4.091, 3.076, 18.125], [7.272, 4.682, 15.522], [0.659, 1.34, 19.543], [2.173, 8.251, 22.189], [7.421, 5.587, 23.294], [1.318, 3.909, 15.826], [0.317, 2.395, 17.84], [7.422, 6.839, 21.711], [5.727, 2.762, 20.139], [9.171, 8.25, 22.192], [0.019, 10.206, 18.663], [7.419, 4.115, 21.906], [5.668, 3.0, 22.196], [0.42, 9.366, 21.907], [9.17, 4.439, 23.721], [7.422, 0.335, 23.3], [7.419, 1.589, 21.719], [0.455, 7.662, 17.881], [0.421, 0.334, 23.301], [5.676, 9.688, 23.722], [2.171, 4.437, 23.724], [9.144, 3.694, 18.27], [2.133, 2.778, 20.08], [7.424, 9.368, 21.903], [5.446, 0.472, 18.821], [7.187, 6.904, 19.576], [7.253, 2.69, 18.02], [5.666, 1.631, 23.673], [5.94, 8.214, 15.682], [2.169, 6.879, 23.662], [0.708, 6.696, 19.576], [5.671, 6.882, 23.664], [3.92, 5.587, 23.292], [4.107, 7.21, 15.73], [3.918, 4.114, 21.904], [9.169, 9.686, 23.725], [9.172, 1.629, 23.673], [3.916, 1.674, 19.541], [9.15, 7.752, 19.904], [6.187, 9.798, 17.06], [2.168, 1.627, 23.675], [9.208, 8.859, 18.001], [5.668, 4.441, 23.718], [5.786, 4.124, 18.444], [5.659, 8.17, 20.142], [4.683, 5.928, 14.271], [2.169, 2.997, 22.199], [0.421, 6.838, 21.709], [3.921, 6.84, 21.709], [2.173, 9.685, 23.72], [8.173, 6.277, 14.919], [9.173, 6.88, 23.666], [9.355, 8.433, 16.047], [2.486, 5.773, 19.282], [0.421, 1.587, 21.717], [0.011, 5.092, 18.575], [6.563, 3.443, 14.188], [9.169, 2.999, 22.198], [3.91, 7.171, 19.546], [3.918, 1.588, 21.717], [5.674, 8.251, 22.19], [7.769, 5.086, 18.894], [3.923, 0.334, 23.3], [3.926, 9.367, 21.906], [9.16, 2.394, 19.95], [7.221, 1.357, 19.523], [0.421, 4.114, 21.907], [6.738, 6.871, 12.479], [2.056, 0.577, 15.894], [6.19, 1.118, 13.998], [3.532, 0.556, 13.538], [8.97, 4.014, 16.307], [2.013, 9.325, 17.654], [3.168, 8.866, 15.098], [5.625, 5.005, 12.664], [7.798, 8.395, 14.547], [2.065, 4.055, 17.978], [1.927, 2.534, 13.737], [3.999, 7.946, 17.685], [7.274, 8.038, 17.953], [7.894, 10.44, 18.337], [0.485, 2.052, 15.503], [4.725, 0.328, 15.896], [10.389, 6.224, 16.06], [2.256, 4.798, 14.055]]}, "structure_after_r2SCAN": {"cell_angstrom": [10.5, 10.5, 29.0], "elements": "O O O Si O Si O Si O O O Si Si O Si O Si O O Si O O O Si Si O O O Si Si O Si O Si O Si O Si O Si O O Si O Si O O O O Si O O O O O O O O O O Si O Si O Si O O O O O Si O O O O O Hf O Hf Hf Hf Hf O O O O Hf O O Hf O O Hf O O Hf O O Hf O O O Hf O O O O Hf O Hf Hf O O O Hf O Hf O Hf O Hf O O Hf O O O O O O O O O O Hf Hf O Hf O Hf O O Hf O O O Ca O O Ca O Bi Bi Ca O O O O Bi O Ca Bi", "tags": "000101100101110000010110110111000110101010011011010010101100001101010001111121112211212122222212221121112121221222111212111222212112112122122112111111111111111111", "positions_angstrom": [[5.747, 2.725, 7.619], [1.735, 3.892, 5.651], [0.318, 4.396, 7.797], [6.339, 2.905, 9.096], [6.294, 5.914, 7.479], [3.591, 3.794, 10.526], [2.426, 4.068, 9.439], [0.259, 4.372, 6.17], [9.318, 0.576, 5.389], [8.5, 5.046, 11.824], [5.131, 6.697, 5.383], [9.415, 9.114, 10.91], [1.013, 4.85, 9.209], [1.36, 0.911, 11.692], [8.843, 1.992, 6.049], [10.344, 5.91, 5.766], [7.461, 5.685, 8.581], [9.013, 8.357, 6.029], [1.593, 8.544, 7.753], [6.686, 10.406, 10.437], [6.5, 4.325, 5.428], [5.636, 9.278, 9.787], [9.646, 10.279, 12.066], [5.953, 2.95, 6.03], [1.506, 8.056, 9.291], [8.119, 9.622, 10.088], [3.918, 0.04, 8.616], [0.096, 4.393, 10.461], [9.935, 4.257, 11.931], [4.257, 8.983, 8.991], [9.634, 3.344, 5.559], [9.035, 6.769, 6.231], [1.346, 0.962, 8.421], [2.545, 1.623, 12.514], [2.147, 6.428, 15.409], [6.416, 5.857, 5.85], [0.302, 8.841, 10.079], [2.049, 9.017, 6.27], [6.716, 1.43, 9.676], [10.226, 0.905, 8.452], [7.33, 6.486, 9.959], [4.352, 7.884, 7.722], [3.193, 3.701, 6.379], [1.227, 6.458, 9.293], [7.958, 6.557, 11.453], [0.735, 9.336, 5.413], [2.993, 8.408, 9.89], [3.566, 5.038, 11.548], [9.304, 1.963, 7.618], [10.274, 1.193, 11.518], [8.743, 6.346, 7.803], [9.842, 10.011, 7.725], [0.213, 4.967, 13.156], [4.4, 3.028, 5.466], [7.227, 10.523, 15.48], [3.531, 5.275, 6.86], [5.108, 3.614, 9.927], [3.429, 2.427, 11.429], [7.236, 1.981, 5.714], [2.794, 10.474, 6.378], [9.833, 9.723, 6.125], [7.792, 6.409, 5.275], [3.27, 10.563, 14.974], [9.769, 2.606, 12.194], [3.943, 6.858, 6.486], [9.855, 1.235, 9.972], [7.516, 4.09, 8.898], [9.114, 7.679, 11.628], [2.828, 7.73, 5.672], [3.059, 2.506, 7.501], [2.815, 0.906, 7.73], [6.483, 0.157, 11.99], [2.338, 0.416, 18.855], [5.257, 5.699, 19.313], [5.664, 5.079, 16.536], [2.042, 8.14, 19.872], [0.298, 5.526, 23.088], [3.97, 3.038, 17.928], [7.191, 4.737, 15.343], [0.538, 1.294, 19.34], [2.049, 8.19, 21.984], [7.297, 5.527, 23.088], [1.253, 3.961, 15.695], [0.184, 2.355, 17.643], [7.298, 6.779, 21.505], [5.606, 2.724, 19.936], [9.047, 8.19, 21.986], [-0.087, 10.155, 18.47], [7.295, 4.055, 21.7], [5.544, 2.939, 21.99], [0.296, 9.305, 21.701], [9.046, 4.379, 23.516], [7.298, 0.274, 23.094], [7.295, 1.528, 21.513], [0.314, 7.578, 17.657], [0.297, 0.273, 23.095], [5.552, 9.627, 23.516], [2.047, 4.377, 23.518], [9.018, 3.665, 18.078], [2.013, 2.723, 19.882], [7.3, 9.308, 21.697], [5.339, 0.437, 18.64], [7.068, 6.871, 19.362], [7.137, 2.649, 17.817], [5.542, 1.571, 23.467], [5.822, 8.286, 15.478], [2.045, 6.819, 23.456], [0.583, 6.664, 19.377], [5.547, 6.822, 23.458], [3.796, 5.526, 23.086], [4.002, 7.297, 15.506], [3.794, 4.053, 21.698], [9.045, 9.625, 23.519], [9.048, 1.569, 23.467], [3.801, 1.627, 19.33], [9.032, 7.713, 19.708], [6.094, 9.824, 16.886], [2.044, 1.567, 23.469], [9.097, 8.823, 17.796], [5.544, 4.381, 23.512], [5.666, 4.086, 18.239], [5.543, 8.134, 19.933], [4.643, 5.986, 14.107], [2.045, 2.936, 21.993], [0.297, 6.778, 21.503], [3.797, 6.779, 21.503], [2.049, 9.624, 23.514], [8.082, 6.344, 14.775], [9.049, 6.82, 23.46], [9.279, 8.516, 15.838], [2.371, 5.761, 19.051], [0.297, 1.526, 21.511], [-0.11, 5.004, 18.521], [6.477, 3.525, 13.982], [9.045, 2.938, 21.992], [3.789, 7.142, 19.338], [3.794, 1.528, 21.511], [5.55, 8.19, 21.984], [7.641, 5.051, 18.684], [3.799, 0.274, 23.094], [3.802, 9.306, 21.7], [9.038, 2.351, 19.755], [7.112, 1.331, 19.33], [0.297, 4.053, 21.701], [6.727, 6.938, 12.409], [1.943, 0.648, 15.733], [6.075, 1.2, 13.882], [3.51, 0.653, 13.429], [8.883, 4.034, 16.114], [1.869, 9.282, 17.427], [3.06, 8.962, 14.935], [5.576, 5.083, 12.492], [7.697, 8.478, 14.362], [1.934, 3.998, 17.858], [1.818, 2.559, 13.596], [3.865, 7.906, 17.473], [7.171, 8.0, 17.735], [7.789, 10.41, 18.157], [0.382, 2.114, 15.334], [4.617, 0.399, 15.795], [10.299, 6.257, 15.748], [2.251, 4.812, 13.934]]}, "run_times": ["melt and quench of 2 cells with the learned potential PET-MAD, 64 runs (162 atoms): 3,067 to 6,773 s each on 4 vCPUs (AMD EPYC, Intel Xeon).", "r²SCAN relaxation, 128 runs (162 atoms): 112 to 903 s each on 16 vCPUs (AMD EPYC, Intel Xeon).", "HSE06 single point, 4 runs (162 atoms): 463 to 796 s each on 16 vCPUs (AMD EPYC)."]}